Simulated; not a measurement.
{"formula": "Mg3Pd3Au2", "space_group": "Pmmm", "property": "plasma frequency and Fermi velocity", "method": {"name": "r²SCAN", "program": "The DFT code and BoltzTraP2 26.3.1", "known_error": "In our tests on 28 metals, its plasma frequencies missed the measured ones by 13% in the median and were mostly too high, most of all in the magnets Fe and FeSn, at 1.7 and 2.6 times the measured."}, "notes": ["BoltzTraP2 interpolated the bands from 693 irreducible k-points. The sums over the Fermi surface are at 300 K, without spin–orbit coupling. The plasma frequency is Drude's, unscreened. All electrons are taken to have one mean free path λ, which isn't calculated. Correlations that make electrons heavier are left out."], "structure": {"cell": {"a": 3.901, "b": 4.106, "c": 8.063}, "sites": [["Mg", "1a", 0, 0, 0], ["Mg", "2r", 0, 0.5, 0.2738], ["Pd", "1c", 0, 0, 0.5], ["Pd", "1f", 0.5, 0.5, 0], ["Pd", "1h", 0.5, 0.5, 0.5], ["Au", "2s", 0.5, 0, 0.2495]], "relaxed_in": "r²SCAN", "starting_structure": "a calculated one from the Alexandria database"}, "values": {"plasma_frequency_eV": 5.46, "rms_fermi_velocity_1e5_m_per_s": 9.45, "resistivity_times_mean_free_path_1e-16_ohm_m2": 16.3, "lowest_plasma_frequency_eV": 4.98, "highest_plasma_frequency_eV": 6.02, "resistivity_times_mean_free_path_along_best_axis_1e-16_ohm_m2": 13.3, "resistivity_times_mean_free_path_along_worst_axis_1e-16_ohm_m2": 19.0}, "ground_state": {"method": "r²SCAN", "program": "dft", "energy_above_hull_meV_per_atom": 11, "magnetic_order": "none"}, "notes_on_the_results": {"notes": ["The plasma frequency is 6.02 eV along a, 5.33 along c and 4.98 along b, with a root mean square of 5.46. On their own k-mesh, these sums have 0.21 states per eV and atom at the Fermi level.", "The resistivity times λ is 13.3 × 10⁻¹⁶ Ω m² along a, 17.6 along c and 19.0 along b, with a harmonic mean of 16.3."]}, "run_times": {"this_property": ["r²SCAN single point with band energies (8 atoms, 360 k-points, bands at 115 k-points): 21 s on 4 vCPUs (AMD EPYC).", "r²SCAN single point with band energies, 4 runs (8 atoms, 360 k-points): from 9 s (bands at 276 k-points) to 19 s (bands at 320 k-points) on 16 vCPUs (AMD EPYC), summing to 54 s.", "BoltzTraP2, band interpolation and Boltzmann transport, 3 runs (8 atoms, 5 bands): from 13 s (115 irreducible k-points) to 18 s (693 irreducible k-points) on 4 vCPUs (AMD EPYC), summing to 46 s.", "Together these used 19 vCPU-minutes."]}}